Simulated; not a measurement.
{"formula": "Hf2ZrSe", "space_group": "Cmcm", "property": "relaxed structure and formation energy", "method": {"name": "r²SCAN", "program": "dft", "known_error": "On compounds other than oxides and halides in our tests, it missed measured formation enthalpies by 0.06 eV per atom and volumes by 1.6% on average. Its competing phases and elements may have used any of our builds. Put on one zero, their energies agreed within 0.13 meV per atom in nine of ten, but about one magnetic run in fifty ended in another state."}, "notes": ["A learned potential took the relaxation's first steps, and DFT finished it. No distortion of lower symmetry was looked for, except any that an order of spins or orbitals brings, so the crystal may be unstable against one.", "The values with spin–orbit coupling rest on a further run, with no atom moved. All the others leave it out.", "The hull is built from a list of measured and predicted phases of these elements, in the same method. Most of those were relaxed by a learned potential and then loosely by DFT, which in a few left the potential's cell as it was.", "In our tests the cohesive energies of 22 transition metals missed by 0.4 eV per atom on average, and a compound carries its elements' errors in proportion.", "The states at the Fermi level are averaged over about 0.1 eV.", "The formation energy is relative to hcp Hf, ω-Zr (lower in r²SCAN than its usual form) and trigonal Se.", "Our list of phases has no other structure of this formula, so none was compared."], "structure": {"cell": {"a": 3.649, "b": 10.263, "c": 8.649}, "sites": [["Hf", "8f", 0, 0.136, 0.0412], ["Zr", "4c", 0, 0.4428, 0.25], ["Se", "4c", 0, 0.7276, 0.25]], "relaxed_in": "r²SCAN", "before_relaxation": {"source": "a calculated one from the Alexandria database", "space_group": "Cmcm", "cell": {"a": 3.668, "b": 10.307, "c": 8.639}, "sites": [["Hf", "8f", 0, 0.1361, 0.0421], ["Zr", "4c", 0, 0.444, 0.25], ["Se", "4c", 0, 0.7296, 0.25]]}}, "values": {"formation_energy_eV_per_atom": -0.697, "energy_above_hull_meV_per_atom": 80, "cohesive_energy_eV_per_atom": 5.93, "band_gap_eV": 0.0, "states_at_fermi_level_per_eV_per_atom": 0.48, "unenhanced_sommerfeld_coefficient_mJ_per_K2_per_mol_of_atoms": 1.13, "density_g_per_cm3": 10.81, "volume_Å3_per_atom": 20.24, "magnetic_order": "none", "formation_energy_with_spin_orbit_eV_per_atom": -0.696, "band_gap_with_spin_orbit_eV": 0.0, "states_at_fermi_level_with_spin_orbit_per_eV_per_atom": 0.49, "dimensions_of_bonding": 3, "is_polar": false, "nearest_neighbours_Å": {"Hf–Se": 2.73, "Zr–Se": 2.87}, "neighbours": {"Hf": "3 Se (2 at 2.73 and 1 at 2.88 Å), 6 Hf (3 at 2.88 to 3.05 and 3 at 3.61 to 3.65 Å) and 5 Zr (2 at 3.21, 2 at 3.24 and 1 at 3.63 Å)", "Zr": "3 Se (2 at 2.87 and 1 at 2.92 Å), 10 Hf (4 at 3.21, 4 at 3.24 and 2 at 3.63 Å) and 2 Zr at 3.65 Å", "Se": "6 Hf (4 at 2.73 and 2 at 2.88 Å) and 3 Zr (2 at 2.87 and 1 at 2.92 Å)"}, "lowest_mixture_of_other_formulas": [{"formula": "ZrSe", "space_group": "P-6m2", "share_of_atoms": 0.5, "formation_energy_eV_per_atom": -1.554, "structure_is_from": "the Materials Project"}, {"formula": "Hf", "share_of_atoms": 0.5}], "energy_above_that_mixture_meV_per_atom": 80}, "notes_on_the_results": {"notes": ["Through its 3 Se, Hf shares edges with 3 Hf and 1 Zr, and corners with 9 Hf (Hf–Se–Hf 84 to 140°) and 7 Zr. Through its 3 Se, Zr shares edges with 2 Hf, and corners with 14 Hf and 6 Zr (Zr–Se–Zr 79 to 140°).", "No lower state came from starting with parallel or opposed spins."]}, "run_times": {"relaxation_and_ground_state": ["The learned potential PET-MAD, first guess at the structure, which DFT may not use (8 atoms): 10 s on 4 vCPUs (AMD EPYC).", "r²SCAN single point, 7 runs (8 atoms): from 19 s (192 k-points, light settings) to 52 s (192 k-points, spin-polarised, light settings) on 4 vCPUs, summing to 4.1 min.", "r²SCAN single point, 4 runs (16 atoms, 96 k-points, spin-polarised, light settings): 21 to 32 s each on 16 vCPUs (Intel Xeon), summing to 1.7 min.", "r²SCAN relaxation (8 atoms, 240 k-points, 6 steps): 20 s on 16 vCPUs (Intel Xeon).", "r²SCAN single point with band energies (8 atoms, 288 k-points, bands at 238 k-points): 14 s on 16 vCPUs (Intel Xeon).", "r²SCAN single point with density of states (8 atoms, 108 k-points, 864-point k-mesh for the density of states): 10 s on 4 vCPUs (AMD EPYC).", "r²SCAN+SOC single point with density of states (8 atoms, 108 k-points, 864-point k-mesh for the density of states): 49 s on 16 vCPUs (Intel Xeon).", "Together these used 67 vCPU-minutes."]}}